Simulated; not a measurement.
{"formula": "Zr2Ti2In3", "space_group": "Cmmm", "property": "magnetic moments under pressure", "method": {"name": "r²SCAN, from cells of slightly less and more volume with the shape and atoms relaxed, at 0 K", "program": "dft", "known_error": "In our tests of r²SCAN on three strongly magnetic metals, the net moment's fall with pressure was within 12% of the measured one in two of them, but three times too small in YFe₂, and in 29 crystals whose d ln m/d ln V was 1 or more, another meta-GGA found no magnetic order in half, and typically differed by a factor of two in the rest."}, "notes": ["The remaining notes are on the crystal's structure and ground state.", "r²SCAN can give a metal moments that are too large, or that the real one lacks, and can choose the wrong order."], "caution": "Some of these results are doubtful; see the notes after them.", "structure": {"cell": {"a": 4.595, "b": 20.77, "c": 3.03}, "sites": [["Zr", "4i", 0, 0.0737, 0], ["Ti", "4i", 0, 0.214, 0], ["In", "2c", 0.5, 0, 0.5], ["In", "4j", 0, 0.3445, 0.5]], "relaxed_in": "r²SCAN", "starting_structure": "a calculated one from the Alexandria database"}, "values": {"log_moment_slope_with_log_volume": 0.89, "hydrostatic_bulk_modulus_GPa": 96.8}, "ground_state": {"method": "r²SCAN", "program": "dft", "energy_above_hull_meV_per_atom": 52, "magnetic_order": "antiferromagnetic"}, "notes_on_the_results": {"notes": ["With 2% less and more volume (steps of 0.02 in ln V), and the shape and atoms relaxed, in the same magnetic order, the pressure changes by +2.02 and −1.85 GPa, which is a bulk modulus of 96.8 GPa. Each 1% of volume changes a by 0.30%, b by 0.38% and c by 0.32%.", "The integral of the spin density's size, which is 0.49 μB per atom, changes by −1.80% when squeezed and by +1.77% when stretched, so d ln m/d ln V is 0.89.", "A small strain leads to a lower energy, so the structure may be unstable, and these results are for it with its symmetry kept."]}, "run_times": {"this_property": ["r²SCAN relaxation in a fixed cell, 6 runs (14 atoms, 324 k-points, spin-polarised): from 15 s (2 steps) to 71 s (3 steps) on 16 vCPUs, summing to 3.3 min."]}}